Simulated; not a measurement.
{"formula": "K2MnHf3S8", "space_group": "R3m", "property": "band gap", "method": {"name": "HSE06, without phonons or spin–orbit coupling, but for the values that name the coupling", "program": "dft", "known_error": "In our tests on eight chalcogenides of divalent manganese, HSE06 missed the measured gap by 0.3 eV on average, and was about 1 eV too narrow in the one oxide."}, "notes": ["Whether the gap is direct is judged in the zone of the magnetic cell, which is twice as large as the crystal's primitive cell and folds its bands.", "That is with the moments along c, and is only an estimate, since a magnet's band edges may be other states in the two methods.", "The remaining notes are on the crystal's structure and ground state.", "r²SCAN+rVV10 can choose the wrong magnetic order, or give one to a crystal that really has none."], "structure": {"cell": {"a": 7.359, "c": 23.472}, "sites": [["K", "3a", 0, 0, 0], ["K", "3a", 0, 0, 0.3487], ["Mn", "3a", 0, 0, 0.5043], ["Hf", "9b", 0.1642, 0.8358, 0.8322], ["S", "3a", 0, 0, 0.2242], ["S", "3a", 0, 0, 0.7695], ["S", "9b", 0.164, 0.836, 0.1059], ["S", "9b", 0.1706, 0.8294, 0.5606]], "relaxed_in": "r²SCAN+rVV10", "starting_structure": "a calculated one from the Alexandria database"}, "values": {"band_gap_eV": 1.81, "gap_type": "indirect", "least_direct_gap_eV": 1.85, "band_gap_with_spin_orbit_eV": 1.81}, "ground_state": {"method": "r²SCAN+rVV10", "program": "dft", "energy_above_hull_meV_per_atom": 18, "band_gap_eV": 0.96, "band_gap_with_spin_orbit_eV": 0.95, "magnetic_order": "antiferromagnetic"}, "notes_on_the_results": {"notes": ["Spin–orbit coupling doesn't change the gap in r²SCAN+rVV10 on this structure, and so is taken not to change HSE06's."]}, "run_times": {"this_property": ["HSE06 single point with band energies (28 atoms, 15 k-points, bands at 5 k-points, spin-polarised): 3.6 min on 32 vCPUs (Intel Xeon)."]}}